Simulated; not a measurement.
{"formula": "LiAgZn2F8", "space_group": "Cmmm", "property": "band gap", "method": {"name": "HSE06, without phonons or spin–orbit coupling, but for the values that name the coupling", "program": "dft", "known_error": "In our one test on a compound with trivalent Cu, Ag or Au, the mixed-valent AgO, HSE06's gap was a few tenths of an eV narrower than the measured one, though it often overstates other metals' gaps between d levels."}, "notes": ["HSE06's band edges were sought on its k-mesh, at points where the ground state's bands lie at or near their edges, and where its own levels pointed to a narrower gap. So a place that symmetry doesn't fix is usually taken from those bands, and is only rough.", "The change that spin–orbit coupling makes to the gap is from HSE06 made self-consistent with it.", "Coordinates of k are in the reciprocal axes of the conventional cell."], "structure": {"cell": {"a": 6.814, "b": 7.24, "c": 6.011}, "sites": [["Li", "2a", 0, 0, 0], ["Ag", "2d", 0, 0, 0.5], ["Zn", "4l", 0, 0.5, 0.245], ["F", "4i", 0, 0.3159, 0], ["F", "4j", 0, 0.3266, 0.5], ["F", "8o", 0.1908, 0, 0.2547]], "relaxed_in": "r²SCAN", "starting_structure": "a calculated one from the Alexandria database"}, "values": {"band_gap_eV": 1.64, "gap_type": "indirect, but nearly direct", "valence_top_at": "near k = (0, 0.47, 0.5)", "conduction_bottom_at": "zone-boundary point k = (0, 0, 0.5)", "least_direct_gap_eV": 1.66, "least_direct_gap_at": "near k = (0, 0.47, 0.5)", "band_gap_with_spin_orbit_eV": 1.66, "least_direct_gap_with_spin_orbit_eV": 1.68}, "ground_state": {"method": "r²SCAN", "program": "dft", "energy_above_hull_meV_per_atom": 54, "band_gap_eV": 0.18, "magnetic_order": "none"}, "notes_on_the_results": {"notes": ["In hindsight, the test on AgO probably shows no error of HSE06's."]}, "run_times": {"this_property": ["HSE06 single point with band energies (12 atoms, 108 k-points, bands at 7 k-points): 28 s on 16 vCPUs (Intel Xeon).", "r²SCAN+SOC single point with band energies (12 atoms, 96 k-points, with a search for the band edges over many further k-points): 13 s on 16 vCPUs (Intel Xeon).", "HSE06+SOC single point with band energies (12 atoms, 108 k-points, bands at 2 k-points): 4.5 min on 16 vCPUs (Intel Xeon).", "Together these used 83 vCPU-minutes."]}}